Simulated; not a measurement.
{"formula": "LiOsO3", "space_group": "R3c", "property": "Mössbauer parameters", "of": {"nucleus": "189Os"}, "method": {"name": "r²SCAN", "program": "dft", "known_error": "These runs use the DFT code's usual PAW data, as the ground state did."}, "notes": ["The parameters are for atoms at rest. Velocities are for the γ ray of 36.2 keV. The coupling is eQVzz, for the ground level's tabulated quadrupole moment Q of +860 mb (Stone, IAEA, INDC(NDS)-0833, 2021).", "The hyperfine field rests on the calculated magnetic order, leaves out its orbital and dipolar parts, which can be as large, and isn't given as a value. It has hardly been tested at this nucleus, and may be several times off.", "The isomer shift is against a source of ¹⁸⁹Ir, from the density at the nucleus by a straight line that is fitted to the measured shifts of 5 sites. So few sites, none of them in an alloy, make the known error itself unsure, and three of them are complex ions, which we calculated in salts of our own choice. We haven't compared this nucleus's calculated couplings with measured ones.", "Spin–orbit coupling is left out, which can move the gradients at and beside Os. In our tests it moved some heavy elements' by next to nothing, and Bi's in Bi₂Se₃ by over half.", "The gradients are those of the magnetic state, whose order, uneven filling of the orbitals or slight distortion can give a site a gradient or an asymmetry that the structure's symmetry forbids.", "The gradient at Os depends on how its open d shell is filled, which spin–orbit coupling, left out here, can change. In our tests on four salts of Fe with nearly degenerate d orbitals, the splittings were mostly 1.6 to 3 times too large.", "The remaining notes are on the crystal's structure and ground state.", "With spin–orbit coupling a gap in r²SCAN is usually too narrow, so it needn't be nearer the real one than the gap without.", "The magnetic orders were compared without spin–orbit coupling, which is strong on Os, and can change which is lowest.", "r²SCAN can choose the wrong magnetic order, or give one to a crystal that really has none."], "caution": "The crystal's structure or ground state is in some doubt; see the notes after the results.", "structure": {"cell": {"a": 5.043, "c": 13.32}, "sites": [["Li", "6a", 0, 0, 0], ["Os", "6a", 0, 0, 0.2147], ["O", "18b", 0.0393, 0.3379, 0.2949]], "relaxed_in": "r²SCAN", "starting_structure": "a calculated one from the Materials Project"}, "values": {"sites": {"Os": {"isomer_shift_mm_per_s": 0.04, "quadrupole_coupling_mm_per_s": 1.13, "Vzz_1e21_V_per_m2": 1.59, "asymmetry": 0, "Vzz_axis": "along c", "contact_hyperfine_field_T": null}}}, "ground_state": {"method": "r²SCAN", "program": "dft", "energy_above_hull_meV_per_atom": 0, "magnetic_order": "antiferromagnetic"}, "notes_on_the_results": {"notes": ["At Os the calculation gives a contact hyperfine field of size 104.7 T.", "By Löwdin's projections in the DFT code, Os's d orbitals hold 5.76 electrons, and dxy + dx²−y² − (dxz + dyz)/2 − dz² is 0.00, with z along the axis of Vzz. These counts move charge from anions to cations, so they compare only between sites with like neighbours, and to about 0.03 electron. A positive imbalance makes Vzz more positive, but uneven p orbitals, which aren't counted, often outweigh it.", "The remaining notes are on the crystal's structure and ground state.", "Without a U, the gap in r²SCAN of a compound with moments on an open d shell can be several times too narrow."]}, "run_times": {"this_property": ["r²SCAN single point with electric field gradients (10 atoms, 432 k-points, spin-polarised): 31 s on 4 vCPUs (Intel Xeon).", "r²SCAN single point (10 atoms, 432 k-points, spin-polarised): 48 s on 4 vCPUs (AMD EPYC).", "Together these used 5.3 vCPU-minutes."]}}